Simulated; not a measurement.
{"formula": "Y2CuZn16", "space_group": "R3m", "property": "plasma frequency and Fermi velocity", "method": {"name": "r²SCAN", "program": "The DFT code and BoltzTraP2 26.3.1", "known_error": "In our tests on 28 metals, its plasma frequencies missed the measured ones by 13% in the median and were mostly too high, most of all in the magnets Fe and FeSn, at 1.7 and 2.6 times the measured."}, "notes": ["BoltzTraP2 interpolated the bands from 1572 irreducible k-points. The sums over the Fermi surface are at 300 K, without spin–orbit coupling. The plasma frequency is Drude's, unscreened. All electrons are taken to have one mean free path λ, which isn't calculated. Correlations that make electrons heavier are left out."], "values": {"plasma_frequency_eV": 4.02, "rms_fermi_velocity_1e5_m_per_s": 6.02, "resistivity_times_mean_free_path_1e-16_ohm_m2": 19.9, "lowest_plasma_frequency_eV": 4.02, "highest_plasma_frequency_eV": 4.03, "resistivity_times_mean_free_path_along_best_axis_1e-16_ohm_m2": 19.5, "resistivity_times_mean_free_path_along_worst_axis_1e-16_ohm_m2": 20.7}, "structure": {"cell": {"a": 8.821, "c": 12.95}, "sites": [["Y", "3a", 0, 0, 0], ["Y", "3a", 0, 0, 0.3287], ["Cu", "3a", 0, 0, 0.5649], ["Zn", "3a", 0, 0, 0.762], ["Zn", "9b", 0.1642, 0.8358, 0.15], ["Zn", "9b", 0.1639, 0.8361, 0.4965], ["Zn", "9b", 0.1707, 0.8293, 0.844], ["Zn", "18c", 0.0412, 0.3745, 0.3296]], "relaxed_in": "r²SCAN", "starting_structure": "a calculated one from the Alexandria database"}, "ground_state": {"method": "r²SCAN", "program": "dft", "energy_above_hull_meV_per_atom": 13, "magnetic_order": "none"}, "notes_on_the_results": {"notes": ["The plasma frequency is 4.02 eV in the ab plane and 4.03 along c, with a root mean square of 4.02. On their own k-mesh, these sums have 0.26 states per eV and atom at the Fermi level.", "The resistivity times λ is 19.5 × 10⁻¹⁶ Ω m² in the ab plane and 20.7 along c, with a harmonic mean of 19.9."]}, "run_times": {"this_property": ["r²SCAN single point with band energies, 9 runs (19 atoms, 175 k-points): from 11 s (bands at 44 k-points) to 4.2 min (bands at 1,572 k-points) on 16 vCPUs, summing to 12 min.", "BoltzTraP2, band interpolation and Boltzmann transport, 5 runs (19 atoms, 6 bands): from 4 s (44 irreducible k-points) to 20 s (1,572 irreducible k-points) on 4 vCPUs (AMD EPYC), summing to 42 s.", "Together these used 3.4 vCPU-hours."]}}